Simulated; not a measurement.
{"fragment": "Si3H8", "formula": "Si3H8", "face": "δ-Ni₂Si(100)", "about": "Part of a network of reactions for the thermal atomic layer deposition of Ni2Si on itself. The slab was cut from the crystal at rev-vdW-DF2's lattice (a = 5.016, b = 3.715, c = 7.040 Å), and is 6.9 Å thick, with its lowest 44% of atoms held and Ni outermost. In rev-vdW-DF2 it had the lowest surface energy, by only 1 to 3%, of 57 endings of 9 low-index faces that aren't polar, each in its smallest cell, at chemical potentials midway between those of the film's equilibria with its two neighbouring solids. In rev-vdW-DF2's tests of this slab with Cl, CO and an adatom, a finer k-mesh than the energies' moved an energy of adsorption by up to 0.007 eV (0.5%), a wider cell (where the site was the same) by 0.009 eV (0.7%), and more held layers by 0.07 eV (5.0%), where the percentages are of those energies' mean size. The film is taken to be this form of the crystal, though it may grow in another, or be amorphous.", "method": "Plane-wave PAW DFT. rev-vdW-DF2 made the structures and vibrations, from starts that learned potentials proposed, and r²SCAN+rVV10, optB88-vdW and RPBE are single points on those structures. optB88-vdW is close kin to rev-vdW-DF2, so their agreement shows little, and RPBE has no dispersion, so it binds large fragments too weakly. A star marks what is adsorbed. Each fragment is alone in its cell on a clean face, where a film that grows is crowded and rough. Energies are electronic, with no zero-point energy unless they say so. The slab is Ni48Si24, with its lowest 32 atoms held, in a cell of 1.05 nm² by 25 Å, with a dipole correction. Its k-mesh is 2×2 shifted for structures and 3×3 for energies, which are extrapolated from a Gaussian smearing of 0.2 eV. Each energy had a search for lower electronic states. rev-vdW-DF2's also tested for a magnet, and the other methods have spin only where it found one. Free molecules and solids were relaxed in rev-vdW-DF2 too, in cells and meshes of their own, and each method has one cutoff for them and the slab. Atoms count as bonded within 1.22 times the sum of their covalent radii plus 0.1 Å, and hollows of different stacking aren't told apart. Wavenumbers are with the slab held still, so by the reduced mass the stretch of a bond to one of its atoms is too low, by up to about half where that atom is much the lighter.", "search": "The learned potential PET-MAD relaxed 112 starts, which were made by bringing the free molecule down onto the face, and as that could put its centre on the slab, 48 more that were docked. It then tried 64 changes to the lowest. Another learned potential relaxed 144 more starts. DFT relaxed 3 of the proposed structures.", "known_errors": ["Against 9 binding energies of H, O and small molecules on Ru, Rh and Ir, derived from measurements, the mean absolute error was 0.33 eV (29% of the mean size) in rev-vdW-DF2, 0.49 (43%) in r²SCAN+rVV10, 0.33 (29%) in optB88-vdW and 0.29 (25%) in RPBE. In rev-vdW-DF2, all of them were too strong. RPBE's error is mostly that of NH₃ and two alkanes, which it binds too weakly or not at all. In rev-vdW-DF2, 7 differences between them of over 0.2 eV (0.61 on average) were 25% off, and 100% had the right sign. So rev-vdW-DF2 missed our pass mark (0.2 eV and 25%, with differences under 50% off and 85% right in sign). Trends between faces are barely tested. No measured case had a halogen, a precursor or a large ligand, or was on Mo or a compound.", "A random 75 early fragments were searched again, about three times as hard and from another seed. In rev-vdW-DF2 that found a state over 0.1 eV lower (3% of a mean formation energy) in 6 of them, by at most 0.8 eV. The larger ones among them had had about 50 to 65 starts on PET-MAD, where later ones have 112."], "first_starts_that_became_something_else_on_PET-MAD": {"SiH3SiH2SiH2* + H*": 35, "SiH3SiHSiH3* + H*": 13, "SiH3SiHSiH2* + 2 H*": 8, "SiH3SiH* + SiH3* + H*": 4, "others": 11}, "adsorption_energy_eV": {"reaction": "Si3H8(g) → Si3H8*", "rev-vdW-DF2": -3.5, "r²SCAN+rVV10": -3.94, "optB88-vdW": -3.22, "RPBE": -2.22, "range": "1.72 eV, 53% of their mean size (0.72 eV without RPBE)", "signs": "agree"}, "formation_energy_eV": {"reaction": "3 SiH4(g) → Si3H8* + 2 H2(g)", "rev-vdW-DF2": -3.34, "r²SCAN+rVV10": -3.76, "optB88-vdW": -3.02, "RPBE": -2.02, "range": "1.74 eV, 57% of their mean size (0.74 eV without RPBE)", "signs": "agree"}, "desorption": {"about": "Whole, by detailed balance with an ideal gas, assuming that every collision sticks with no barrier, on 15 sites a nm². It may react sooner. The adsorbate's atoms vibrate harmonically on a rigid slab, with imaginary modes and those under 50 cm⁻¹ raised to that, which understates the entropy of what is loosely bound.", "°C": [200, 300, 400], "rev-vdW-DF2_zero_point_change_on_adsorbing_eV": -0.04, "free_energy_of_adsorption_at_10_Pa_eV": {"rev-vdW-DF2": [-2.08, -1.77, -1.47], "r²SCAN+rVV10": [-2.52, -2.22, -1.92], "optB88-vdW": [-1.8, -1.49, -1.19], "RPBE": [-0.8, -0.5, -0.2]}, "log10_rate_constant_per_s": {"rev-vdW-DF2": [-18.2, -11.7, -7.2], "r²SCAN+rVV10": [-22.9, -15.6, -10.5], "optB88-vdW": [-15.2, -9.2, -5.1], "RPBE": [-4.6, -0.5, 2.4], "range": [18.3, 15.1, 12.9], "range_without_RPBE": [7.7, 6.4, 5.4]}}, "in_rev-vdW-DF2": {"bonded": "Si to 1 Ni and 1 Si; Si to 2 Ni (×2); H to 1 Ni (×3)", "bonds_to_the_slab_Å": {"Si1–Ni(s)": [2.29], "Si1–Si(s)": [2.88], "Si5–Ni(s)": [2.27, 2.34], "H6–Ni(s)": [1.59], "Si8–Ni(s)": [2.29, 2.35], "H10–Ni(s)": [1.56], "H11–Ni(s)": [1.56]}, "own_bonds_Å": {"Si1–H2": 1.52, "Si1–H3": 1.51, "Si1–H4": 1.5, "Si1–Si5": 2.87, "Si5–H6": 1.71, "Si5–H7": 1.5, "Si5–Si8": 2.36, "Si8–H9": 1.5, "Si8–H10": 1.75, "Si8–H11": 1.77}, "bader_charge_e": 0.21, "bader_charges_e": {"Si1": 1.99, "Si5": 1.21, "Si8": 1.41}, "work_function_eV": {"clean": 4.95, "with_it": 4.96}, "d_band_centre_of_the_bonded_atoms_when_clean_eV": -1.48, "largest_move_of_a_slab_atom_Å": 0.41, "wavenumbers_cm-1": "53 101 145 180 193 227 260 272 298 394 407 412 446 454 490 598 611 637 667 858 881 887 913 978 1079 1509 1614 1650 1969 2067 2095 2114 2119", "poses_and_their_eV_above_it_on_the_structures_mesh": [["Si to 1 Ni and 1 Si; Si to 2 Ni (×2); H to 1 Ni (×3)", 0.0], ["Si to 2 Ni (×2); H to 1 Ni (×4)", 0.08], ["Si to 2 Ni (×2); H to 1 Ni (×4)", 0.35]], "structure_Å": "Si1 0.00 0.00 2.03; H2 -1.06 -1.07 1.80; H3 -0.67 0.91 3.02; H4 1.12 -0.72 2.72; Si5 1.28 2.54 1.69; H6 2.62 3.47 1.17; H7 1.89 2.14 3.00; Si8 -0.44 4.16 1.71; H9 -0.82 4.80 3.01; H10 -1.90 3.21 1.60; H11 0.41 5.61 1.16; Si(s) -0.75 -0.60 -0.69; Ni(s) 0.74 1.00 0.10; Ni(s) 2.48 2.87 -0.30; Ni(s) -0.15 5.37 -0.28; Ni(s) -1.91 3.54 0.07"}, "run_times": ["a search for a fragment's poses with the learned potential PET-MAD (83 atoms): 1,081 s on 16 vCPUs (AMD EPYC).", "relaxations with a learned potential, and not DFT (83 atoms): 10 s on one shared H100.", "rev-vdW-DF2 relaxation of a slab, 4 runs (72 to 83 atoms): 23 to 189 s each on 16 vCPUs (AMD EPYC, Intel Xeon).", "rev-vdW-DF2 single point on a slab, with a search for lower electronic states, 4 runs (72 to 83 atoms): 17 to 477 s each on 16 vCPUs (AMD EPYC, Intel Xeon).", "r²SCAN+rVV10 single point on a slab, with a search for lower electronic states, 2 runs (72 to 83 atoms): 100 to 137 s each on 16 vCPUs (AMD EPYC).", "optB88-vdW single point on a slab, with a search for lower electronic states, 2 runs (72 to 83 atoms): 37 to 40 s each on 16 vCPUs (AMD EPYC).", "RPBE single point on a slab, with a search for lower electronic states, 2 runs (72 to 83 atoms): 30 to 60 s each on 16 vCPUs (AMD EPYC).", "rev-vdW-DF2 force constants of an adsorbate by finite differences in the DFT code, 2 runs (83 atoms): 1,379 to 1,567 s each on 16 vCPUs (Intel Xeon)."]}